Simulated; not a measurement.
{"formula": "V2O5", "space_group": "Pmmn", "property": "spin–orbit splittings at the band edges", "method": {"name": "r²SCAN with spin–orbit coupling", "program": "dft", "known_error": "In our tests on 11 semiconductors with no atom heavier than tellurium, r²SCAN's split-off energies were typically 5% under the measured ones (in Carrier and Wei, arXiv:cond-mat/0403409), while its gaps are usually too narrow, and its spin splittings have had only one test against measurement (Sakano et al., arXiv:1205.3005)."}, "notes": ["The bands, and so the gap, were made self-consistent with spin–orbit coupling, with no atom moved.", "The crystal has an inversion, which with time reversal keeps every level twofold, so no band's spins are split.", "Coordinates of k are in the reciprocal axes of the conventional cell.", "The remaining notes are on the crystal's structure and ground state.", "A real form can lie above another if it is made at high pressure or temperature. DFT can also misrank two forms, as r²SCAN puts rutile above anatase, and hcp Co above bcc.", "In our tests on thirteen oxides of pentavalent V, the gap in r²SCAN was from 13% narrower than the measured one to 30% wider, and more often wider."], "caution": "The crystal's structure or ground state is in some doubt; see the notes after the results.", "values": {"r²SCAN_gap_without_the_coupling_eV": 2.05, "r²SCAN_gap_with_the_coupling_eV": 2.05, "valence_top_at": "near k = (0.47, 0, 0.5)", "conduction_bottom_at": "Γ", "valence_spin_splitting_meV": 0, "valence_spin_splitting_coefficient_α_eV_Å": 0, "conduction_spin_splitting_meV": 0, "conduction_spin_splitting_coefficient_α_eV_Å": 0}, "measured": ["Measured: band gap 2.3 eV.", "Measured: band gap 2.17 eV (n-type, bulk oxide).", "Measured: optical gap 2.38 eV (orthorhombic layered (Pmmn), optical reflectance)."], "structure": {"origin_choice": 2, "cell": {"a": 3.535, "b": 11.564, "c": 4.222}, "sites": [["V", "4e", 0.25, 0.1018, 0.1119], ["O", "2a", 0.25, 0.25, 1.0065], ["O", "4e", 0.25, 0.1032, 0.4853], ["O", "4e", 0.25, 0.5687, 0.9962]], "relaxed_in": "r²SCAN+rVV10", "starting_structure": "a calculated one from the Materials Project"}, "ground_state": {"method": "r²SCAN+rVV10", "program": "dft", "energy_above_hull_meV_per_atom": 13, "magnetic_order": "none"}, "notes_on_the_results": {"notes": ["Without the coupling, neither edge is a threefold level that lies clear of the other bands, so no split-off energy is given.", "The remaining notes are on the crystal's structure and ground state.", "The crystal's relaxation moved far from the starting structure.", "The crystal lies 13 meV per atom above another structure of this formula, one from our own calculations in space group P4/n."]}, "run_times": {"this_property": ["r²SCAN single point, 2 runs (14 atoms): 3 s (48 k-points) and 8 s (224 k-points) on 4 vCPUs (AMD EPYC).", "r²SCAN single point with band energies (14 atoms, 48 k-points, bands at 97 k-points): 3 s on 16 vCPUs (AMD EPYC).", "r²SCAN single point with band energies, 2 runs (14 atoms, 48 k-points): 4 s (bands at 8 k-points) and 5 s (bands at 31 k-points) on 4 vCPUs (AMD EPYC).", "r²SCAN+SOC single point with band energies (14 atoms, 48 k-points, with a search for the band edges): 79 s on 16 vCPUs (AMD EPYC).", "Together these used 23 vCPU-minutes."]}}